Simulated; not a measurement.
{"formula": "FePt", "space_group": "P4/mmm", "property": "sound speeds, the Debye temperature, and rough estimates of the thermal conductivity", "method": {"name": "Christoffel's equation for sound, starting from the crystal as relaxed in r²SCAN+D4", "program": "dft", "run_in": "r²SCAN+D4", "by_quantity": ["Debye temperature, longitudinal speed of sound, transverse speed of sound: r²SCAN+D4, from the elastic constants"], "in_general": "The elastic constants, from strained cells in the ground state's own method, give the speeds and the Debye temperature. Cahill's model gives the conductivity of a glass, and Slack's formula a rough one for the crystal, with no scattering calculated and the anharmonicity guessed from Poisson's ratio. In our test on 51 measured crystals, with r²SCAN's elastic constants, Slack's was typically off by a factor of 2.6, either way. The ground state's own program gives the stresses. Our own scripts fit the elastic constants to them, and apply the published formulas."}, "structure": {"cell": {"a": 2.725, "c": 3.716}, "sites": [["Fe", "1a", 0, 0, 0], ["Pt", "1d", 0.5, 0.5, 0.5]], "relaxed_in": "r²SCAN+D4", "starting_structure": "a measured one from the Crystallography Open Database"}, "values": {"longitudinal_sound_speed_of_a_polycrystal_in_km/s": 4.79, "shear_sound_speed_of_a_polycrystal_in_km/s": 2.47, "Debye_mean_of_the_sound_speeds_in_km/s": 2.73, "highest_sound_speed_in_any_direction_in_km/s": 5.17, "lowest_sound_speed_in_any_direction_in_km/s": 1.78, "acoustic_impedance_of_a_polycrystal_in_MRayl": 72.2, "Debye_temperature_from_the_elastic_constants_in_K": 339, "least_lattice_thermal_conductivity_at_300_K_by_Cahill's_model_in_W/(m_K)": 0.85, "lattice_thermal_conductivity_at_300_K_by_Slack's_formula_in_W/(m_K)": null}, "notes_on_the_results": {"notes": ["Sound, from the elastic constants by the DFT code's r²SCAN+D4: in a polycrystal 4.79 km/s lengthwise and 2.47 in shear, from a bulk modulus of 223 GPa, a shear modulus of 91.8 GPa and a density of 15.10 g/cm³. Its acoustic impedance is 72.2 MRayl.", "The three waves' speeds in km/s are 5.17, 2.67 and 1.78 along a; 4.65, 2.67 and 2.67 along c. Over all directions they range from 1.78 to 5.17.", "Debye temperature: 339 K, from a mean speed of 2.73 km/s, which is over the single crystal's directions and weights the slowest waves most.", "Cahill's model gives 0.85 W/(m K) at 300 K for the conductivity that its lattice would have as a glass, which is roughly the least that it could have.", "In r²SCAN+D4 it is a metal, whose electrons carry and scatter heat, so Slack's estimate is left out.", "A scan of these strained cells with the program dftd4 found no sharp step in D4."]}, "run_times": {"this_calculation": ["r²SCAN+D4 relaxation in a fixed cell for the elastic constants, 5 runs (2 atoms, 19,800 k-points, spin-polarised, 1 step): 26 s to 2.8 min each on 16 vCPUs, summing to 6.8 min.", "dftd4, D4 dispersion coefficients under strain (2 atoms): 1 s on 4 vCPUs (Intel Xeon).", "Together these used 1.8 vCPU-hours."]}}